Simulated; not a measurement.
{"material": "amorphous Si₆₉Sr₃₁ oxynitride with 60% N", "family": "silicate glasses and oxynitrides", "design": {"base": "Si", "second": "Sr", "second_percent": 31, "third": null, "third_percent": 0, "fourth": null, "fourth_percent": 0, "nitrogen": 60}, "nominal_atomic_percent": {"N": 33.91, "O": 22.61, "Si": 30.0, "Sr": 13.48}, "method": "One cell of this glass, which learned potentials quenched from the melt and DFT then relaxed. One cell's values scatter about the glass's. Springs kept the hot anions from pairing. So fast a quench leaves more disorder than a real glass has, and the composition may really crystallise or unmix. VASP then calculated the cells in r²SCAN+rVV10 at one k-point, without spin. A cell counts as relaxed if no force is over 0.15 eV/Å. A learned potential proposes how the ions follow a strain or a field, and directions in which it slides are pinned. That can leave one cell's modulus a fifth too high. The moduli are Voigt's averages, an upper bound. Neighbours are counted within 1.32 times the cation's usual distance to its three nearest anions, and their means are over the cations. The mean bond length averages each kind of bond's median. The formation energy is from the elements' crystals and molecules, whose runs had their own cutoff and k-meshes, with no correction. The electrons' responses are plain r²SCAN's. The spectrum is of independent electrons on a finer mesh, with the empty bands raised by HSE06's shift. Tauc's line is fitted where α is 30,000 to 200,000 per cm, and no gap is given where it ends well below the cells' lowest transitions. The index is at 633 nm, from ε∞ in a finite field, with that spectrum's dispersion.", "check_against_measurements": {"summary": "Against measurements on dense films and bulk glasses of oxides and oxynitrides, this method's mean error, and its root-mean-square error in a change, were: density 1% low and 5% (45 cases); Young's modulus 18% low and 21% (29 cases); index 1% high and 3% (34 cases); dielectric constant κ 3% low and 37% (76 cases); Tauc gap 13% low and 23% (31 cases, and 1 with no value). Over amorphous materials of all sorts, they were 1% high and 2% for 50 bond lengths, and 1% high and 13% for 53 coordination numbers. No formation energy or thermal conductivity was compared.", "properties": {"density": {"bar": "met", "least_change_taken_as_resolved": "12%"}, "Young's modulus": {"bar": "missed, with an error in a change of 21% (23% among films), against a bar of 11% and 64% for predicting no change", "least_change_taken_as_resolved": "26%"}, "refractive index": {"bar": "missed, with an error in a change of 4.1% among films, against a bar of 3.5% and 19% for predicting no change", "least_change_taken_as_resolved": "7%"}, "dielectric constant κ": {"bar": "missed, with an error in a change of 37% (45% among films), against a bar of 15% and 90% for predicting no change", "least_change_taken_as_resolved": "45%"}, "Tauc gap": {"bar": "missed, with an error in a change of 23%, against a bar of 9% and 39% for predicting no change", "least_change_taken_as_resolved": "26%"}, "mean bond length": {"bar": "missed, with an error in a change of 2.7% among films, against a bar of 2% and 22% for predicting no change", "least_change_taken_as_resolved": "4%"}, "mean coordination number": {"bar": "missed, with an error in a change of 13% (15% among films), against a bar of 10% and 69% for predicting no change", "least_change_taken_as_resolved": "17%"}}}, "atoms_in_the_cell": {"N": 34, "O": 23, "Si": 30, "Sr": 14}, "density_g_per_cm3": 3.576, "youngs_modulus_gpa": 123.707, "mean_coordination": 4.932, "mean_bond_length_angstrom": 2.137, "formation_energy_ev_per_atom": -1.991, "bulk_modulus_gpa": 94.516, "shear_modulus_gpa": 48.253, "failures": [], "structure_from_the_learned_potential": {"cubic_cell_side_angstrom": 11.072, "positions_angstrom": {"N": [[3.522, 5.496, 0.713], [9.605, 6.221, 7.237], [3.847, 5.544, 6.734], [3.017, 8.011, 2.176], [5.328, 7.384, 0.483], [10.153, 10.462, 10.153], [9.502, 10.542, 2.007], [3.472, 10.616, 5.637], [7.352, 7.432, 7.878], [8.238, 5.221, 9.45], [3.402, 10.133, 0.189], [0.37, 5.35, 5.085], [8.462, 10.653, 5.541], [3.058, 6.684, 9.32], [5.979, 9.721, 6.997], [7.443, 1.102, 3.309], [1.333, 7.075, 7.167], [7.598, 9.467, 9.636], [4.732, 1.453, 3.841], [10.432, 2.45, 10.03], [7.914, 1.205, 9.434], [9.53, 9.217, 7.619], [9.777, 7.569, 9.807], [1.356, 5.477, 2.527], [4.956, 6.047, 3.087], [10.968, 3.312, 1.844], [5.493, 5.669, 9.161], [7.034, 2.012, 5.677], [5.044, 8.536, 9.24], [1.241, 7.074, 0.259], [10.104, 0.915, 7.648], [1.442, 4.319, 10.796], [8.717, 2.105, 1.124], [3.41, 10.521, 8.403]], "O": [[2.19, 1.723, 4.664], [6.594, 4.905, 7.114], [4.663, 3.172, 7.873], [3.673, 8.172, 6.795], [6.226, 9.402, 4.252], [4.245, 2.937, 10.652], [2.64, 3.189, 1.786], [7.277, 5.071, 1.741], [6.381, 3.803, 3.905], [9.608, 2.046, 4.794], [5.522, 0.044, 9.916], [0.924, 9.666, 1.246], [10.324, 7.79, 5.597], [2.788, 10.683, 2.918], [0.551, 7.658, 3.16], [0.092, 10.551, 5.631], [0.305, 0.977, 0.846], [5.227, 3.62, 1.729], [7.853, 8.135, 5.577], [1.493, 2.868, 8.48], [7.136, 11.037, 0.817], [10.879, 4.962, 8.918], [9.598, 6.142, 3.062]], "Si": [[8.249, 1.149, 4.871], [2.232, 5.896, 10.667], [4.939, 4.709, 7.73], [8.272, 0.678, 1.844], [3.388, 0.641, 4.357], [4.09, 9.794, 6.972], [4.299, 6.79, 1.672], [7.139, 11.017, 10.228], [7.044, 5.853, 8.442], [9.87, 10.63, 6.648], [7.049, 9.63, 5.596], [1.275, 4.12, 1.461], [6.192, 2.131, 4.184], [0.019, 6.459, 6.325], [0.05, 6.023, 3.574], [8.925, 7.763, 6.821], [9.661, 6.07, 8.985], [10.302, 2.32, 0.678], [2.577, 9.634, 1.558], [9.278, 9.114, 9.337], [4.723, 6.998, 9.983], [9.629, 1.034, 9.26], [0.531, 3.633, 9.488], [5.96, 4.774, 2.622], [2.933, 6.742, 7.516], [10.667, 10.556, 0.767], [3.883, 3.811, 0.847], [4.267, 9.99, 9.807], [1.541, 7.101, 1.884], [6.514, 8.79, 8.439]], "Sr": [[5.589, 6.929, 5.395], [0.291, 1.055, 3.427], [1.605, 1.073, 6.955], [8.936, 3.455, 6.936], [8.898, 3.825, 3.072], [2.786, 4.257, 4.576], [6.888, 3.353, 10.763], [9.305, 8.604, 3.606], [1.169, 8.561, 9.423], [2.505, 1.473, 10.369], [7.836, 6.965, 0.416], [1.693, 8.774, 5.117], [5.388, 10.486, 2.37], [5.817, 1.252, 7.648]]}}, "structure_relaxed_by_dft": {"cubic_cell_side_angstrom": 11.06, "positions_angstrom": {"N": [[3.514, 5.496, 0.713], [9.591, 6.205, 7.225], [3.836, 5.549, 6.719], [3.01, 8.006, 2.152], [5.343, 7.362, 0.48], [10.145, 10.459, 10.127], [9.48, 10.527, 1.997], [3.473, 10.597, 5.613], [7.34, 7.413, 7.866], [8.233, 5.211, 9.444], [3.383, 10.123, 0.174], [0.414, 5.342, 5.092], [8.462, 10.631, 5.518], [3.052, 6.684, 9.308], [5.972, 9.705, 6.971], [7.422, 1.101, 3.312], [1.322, 7.094, 7.171], [7.587, 9.463, 9.616], [4.708, 1.48, 3.827], [10.411, 2.46, 10.017], [7.896, 1.22, 9.431], [9.516, 9.205, 7.604], [9.774, 7.564, 9.786], [1.362, 5.475, 2.522], [4.941, 6.049, 3.09], [10.957, 3.314, 1.847], [5.478, 5.641, 9.152], [7.027, 2.006, 5.68], [5.035, 8.521, 9.222], [1.217, 7.053, 0.249], [10.079, 0.923, 7.635], [1.459, 4.294, 10.78], [8.711, 2.1, 1.137], [3.396, 10.507, 8.381]], "O": [[2.171, 1.723, 4.669], [6.571, 4.885, 7.102], [4.609, 3.158, 7.851], [3.664, 8.166, 6.775], [6.251, 9.382, 4.205], [4.262, 2.926, 10.65], [2.652, 3.188, 1.796], [7.286, 5.077, 1.763], [6.368, 3.81, 3.919], [9.603, 2.033, 4.803], [5.508, 0.041, 9.888], [0.912, 9.647, 1.234], [10.318, 7.773, 5.585], [2.759, 10.691, 2.907], [0.547, 7.653, 3.154], [0.101, 10.533, 5.629], [0.297, 0.979, 0.844], [5.24, 3.634, 1.726], [7.844, 8.113, 5.567], [1.482, 2.866, 8.45], [7.112, 11.038, 0.813], [10.878, 4.964, 8.908], [9.593, 6.118, 3.093]], "Si": [[8.235, 1.144, 4.868], [2.228, 5.886, 10.646], [4.912, 4.695, 7.717], [8.25, 0.676, 1.847], [3.377, 0.649, 4.349], [4.092, 9.783, 6.948], [4.301, 6.79, 1.669], [7.124, 11.008, 10.211], [7.028, 5.833, 8.436], [9.854, 10.616, 6.637], [7.046, 9.615, 5.571], [1.28, 4.112, 1.465], [6.178, 2.136, 4.193], [0.027, 6.447, 6.325], [0.07, 6.011, 3.584], [8.92, 7.748, 6.809], [9.651, 6.059, 8.973], [10.29, 2.324, 0.681], [2.564, 9.625, 1.548], [9.265, 9.108, 9.32], [4.72, 6.98, 9.97], [9.611, 1.039, 9.252], [0.53, 3.629, 9.478], [5.958, 4.783, 2.636], [2.922, 6.743, 7.509], [10.645, 10.545, 0.758], [3.889, 3.815, 0.851], [4.256, 9.971, 9.786], [1.53, 7.095, 1.873], [6.503, 8.777, 8.42]], "Sr": [[5.589, 6.903, 5.403], [0.286, 1.045, 3.431], [1.6, 1.054, 6.949], [8.953, 3.412, 6.955], [8.886, 3.817, 3.097], [2.787, 4.216, 4.56], [6.894, 3.368, 10.768], [9.289, 8.58, 3.594], [1.175, 8.579, 9.428], [2.525, 1.483, 10.333], [7.872, 6.961, 0.446], [1.69, 8.758, 5.109], [5.359, 10.497, 2.364], [5.796, 1.256, 7.647]]}}, "run_times": ["melt and quench on the learned potential PET-MAD-S 1.6 (with VASP's single points, to correct its pressure), 6 runs (99 to 101 atoms): 5,174 to 9,501 s each on 4 vCPUs (AMD EPYC).", "r²SCAN+rVV10 relaxation in VASP, 6 runs (99 to 101 atoms): 253 to 1,613 s each on 16 vCPUs (AMD EPYC, Intel Xeon).", "r²SCAN response to a field in VASP, 4 runs (99 to 101 atoms): 626 to 1,836 s each on 16 vCPUs (AMD EPYC, Intel Xeon).", "r²SCAN+rVV10 force constants in VASP, 4 runs (99 to 101 atoms): 489 to 647 s each on 16 vCPUs (AMD EPYC).", "r²SCAN+rVV10 elastic constants in VASP, 6 runs (99 to 101 atoms): 736 to 1,377 s each on 16 vCPUs (AMD EPYC, Intel Xeon).", "HSE06 levels in VASP, 4 runs (99 to 101 atoms): 121 to 207 s each on 16 vCPUs (AMD EPYC, Intel Xeon).", "r²SCAN optical spectrum in VASP, 4 runs (99 to 101 atoms): 504 to 811 s each on 16 vCPUs (AMD EPYC)."]}